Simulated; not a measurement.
{"material": "amorphous SiO₂/largely crystalline HfO₂ with an oxide layer of 50% Al and 50% La", "family": "dipole layers between amorphous silica and largely crystalline hafnia", "design": {"dopant": "Al", "codopant": "La", "share": 50}, "added_cations_1e14_per_cm2": {"Al": 3.63, "La": 3.63}, "method": "Learned potentials made this structure. NEP89 quenched the two films, and PET-MAD relaxed them, and then, with every mass set to 25 u, melted the middle of the stack at 5000 K, held it at 3200 K for 4.5 ps, cooled it to 1400 K in 9 ps and then to 100 K, and relaxed it. r²SCAN at 500 eV (PAW, Γ point, dipole correction) then relaxed it for up to 12 steps, towards 0.12 eV/Å. Atoms tagged 0 stayed where the potentials put them, and those tagged 2 moved as one body. The undoped stacks' and crystalline oxides' values were calculated beforehand in the DFT code, with the same PAW files. A threshold shift is the vacuum step of a blank, which is the same stack with a layer of HfO₂, less this stack's.", "check_against_measurements": "This method missed its check: for six elements, differences between mean shifts were 0.32 V off, where 0.25 was allowed and predicting no change gives 0.44. That supports a large change's direction, and not its size. The other quantities are unchecked. Measured with Al alone, in other stacks: +40 mV for each 10¹⁴/cm² (Suarez-Segovia et al., IEEE Electron Device Letters), and +0.12 V for 0.56 nm of its oxide (Zheng et al., IEEE Transactions on Electron Devices, 2022).", "limits": "There is no silicon channel, gate metal or fixed charge, and the layer was put at the interface by hand. The potentials have no explicit long-range electrostatics. PET-MAD's energies favour large dipoles more than r²SCAN's do, so it probably exaggerates differences between layers. The slab's free faces can set its gap. The melt's height is fixed by an assumed volume for each oxide, which the added thickness mostly repeats.", "note": "This is one small glass. Its step scatters from glass to glass by 0.6 to 1.2 V, depending on the layer, so only the mean of many is a prediction. A state's shares are as the DFT code divides it among the atoms, and another division would give other shares.", "zero_of_the_shifts": "The blank only adds HfO₂ to HfO₂, which should shift nothing, yet its vacuum step lies 0.26 ± 0.05 V from that of the stack with no layer, for an unknown cause. So the zero of these shifts is unsure by about that much, and those from the blank were mostly more negative than the measured ones.", "threshold_shift_of_all_cells_V": {"mean": -0.405, "standard_error": 0.08, "cells": 128, "mean_from_the_stack_with_no_layer": -0.14}, "r2SCAN": {"vacuum_step_hafnia_less_silica_eV": -0.704, "slab_gap_eV": 4.07, "highest_filled_state_shares": {"O": 0.96, "Si": 0.0, "Hf": 0.04, "Al": 0.0, "La": 0.0}, "lowest_empty_state_shares": {"O": 0.29, "Si": 0.02, "Hf": 0.07, "Al": 0.02, "La": 0.6}, "threshold_shift_V": -0.936, "largest_force_left_eV_per_angstrom": 0.112, "dopants": {"Al": {"effective_coordination_number": 4.16, "oxygen_bond_angstrom": 1.794, "share_of_its_oxygens_on_Si": 0.27, "share_of_its_oxygens_on_Hf": 0.67}, "La": {"effective_coordination_number": 4.78, "oxygen_bond_angstrom": 2.413, "share_of_its_oxygens_on_Si": 0.47, "share_of_its_oxygens_on_Hf": 0.53}}, "Si_O_Si_bridges": 43, "oxygens_on_one_Si": 10, "O_O_bonds": 0}, "HSE06_on_that_structure": {"vacuum_step_hafnia_less_silica_eV": -0.776, "slab_gap_eV": 5.264}, "structure_from_the_learned_potentials": {"cell_angstrom": [10.5, 10.5, 28.0], "elements": "O O Si O Si O Si O O O O Si O Si O O Si O O O O O O Si O O O O Si O O O Si Si Si O O Si O O Si O Si O O Si Si O O Si O Si Si O Si Si O O O O O O O O O O O Si O O Si Si O O Hf Hf O O O Hf Hf O O O O Hf Hf O Hf O Hf Hf O O O O O O O Hf Hf O O O O O O O O O Hf Hf O O O Hf Hf O O Hf O Hf O O O O Hf O Hf Hf O Hf Hf O O O O O Hf O Hf O O O Al Al O O O O O O La O La O O Al La O O O Al La", "tags": "00001100111011010101000000110000100001011011001110101111010001100100101011122122111212212221211121221111211112211212122221222111222112221212122111111111111111111111", "positions_angstrom": [[2.664, 7.051, 7.387], [5.564, 3.476, 7.858], [6.219, 0.589, 6.888], [2.446, 10.055, 8.798], [4.643, 4.166, 11.727], [9.913, 9.57, 9.583], [6.163, 3.412, 6.358], [1.375, 8.033, 5.354], [9.534, 0.448, 12.616], [6.5, 5.864, 9.996], [0.221, 7.764, 12.532], [8.824, 4.387, 7.176], [5.967, 7.95, 11.523], [2.676, 2.48, 13.309], [7.292, 1.156, 8.001], [8.99, 4.904, 10.42], [5.41, 6.345, 5.864], [4.198, 7.263, 9.625], [6.736, 7.254, 5.555], [1.174, 9.992, 11.392], [0.376, 8.959, 7.606], [8.032, 5.595, 7.856], [9.531, 3.603, 8.416], [0.558, 3.048, 8.438], [3.46, 4.846, 8.437], [6.916, 9.828, 6.154], [3.277, 3.596, 12.355], [5.618, 0.849, 10.298], [0.179, 8.973, 6.007], [4.008, 6.889, 5.17], [3.392, 2.081, 8.459], [5.607, 4.732, 5.541], [10.24, 4.078, 11.125], [7.649, 8.38, 6.346], [3.836, 6.4, 8.314], [9.908, 4.815, 6.035], [5.872, 1.86, 5.891], [0.673, 0.35, 12.673], [5.21, 6.528, 7.463], [1.402, 7.959, 9.987], [8.563, 1.725, 12.076], [7.77, 8.082, 7.956], [5.308, 6.74, 10.715], [8.644, 7.328, 10.098], [9.162, 8.438, 5.708], [3.307, 0.58, 7.836], [8.044, 5.863, 9.528], [2.704, 3.344, 18.512], [2.839, 8.361, 12.32], [0.934, 4.253, 5.93], [0.536, 5.028, 12.129], [4.21, 3.451, 8.722], [7.075, 0.793, 9.631], [2.006, 3.28, 14.548], [0.993, 9.248, 9.054], [8.539, 8.731, 9.261], [0.987, 2.714, 5.308], [4.706, 3.495, 10.254], [1.383, 4.032, 7.459], [1.86, 5.415, 5.297], [4.829, 0.07, 7.584], [0.757, 3.272, 10.048], [8.197, 1.579, 10.495], [2.594, 0.757, 6.381], [7.766, 3.491, 6.376], [7.294, 1.792, 13.024], [0.278, 0.039, 5.501], [2.464, 6.873, 5.767], [7.442, 9.699, 9.932], [0.528, 1.597, 7.69], [1.374, 8.346, 11.568], [1.073, 1.298, 6.16], [3.792, 4.812, 16.717], [7.423, 4.105, 15.24], [0.286, 5.431, 18.252], [2.464, 8.682, 22.409], [0.994, 8.684, 21.015], [2.404, 6.408, 18.432], [8.964, 8.693, 20.808], [2.466, 1.68, 22.408], [9.161, 8.772, 18.449], [10.149, 0.003, 19.179], [9.267, 5.507, 16.996], [1.318, 10.433, 22.829], [0.438, 2.194, 17.064], [2.465, 5.178, 22.406], [10.382, 3.431, 21.293], [2.298, 0.069, 18.682], [7.719, 5.183, 22.393], [3.763, 6.93, 22.779], [5.128, 6.932, 21.303], [3.732, 1.528, 18.719], [3.762, 10.431, 22.784], [3.784, 1.289, 13.569], [5.107, 6.911, 19.165], [8.47, 6.755, 14.459], [8.965, 1.682, 20.811], [5.165, 2.913, 15.103], [0.997, 5.18, 21.01], [5.126, 10.432, 21.306], [2.167, 3.335, 16.543], [6.282, 4.976, 17.529], [4.891, 10.288, 19.239], [5.239, 7.004, 15.699], [3.71, 8.686, 20.823], [10.322, 3.66, 19.168], [10.132, 7.021, 19.218], [5.134, 3.297, 19.229], [5.966, 9.642, 16.463], [6.24, 8.683, 21.01], [5.129, 3.431, 21.303], [7.528, 6.039, 16.244], [3.712, 8.443, 17.465], [6.242, 1.68, 21.016], [1.263, 5.2, 16.428], [10.384, 6.932, 21.292], [5.81, 8.705, 18.337], [9.015, 6.935, 22.761], [6.572, 10.43, 22.828], [7.717, 8.683, 22.395], [8.968, 5.184, 20.808], [4.327, 5.01, 18.694], [1.318, 3.432, 22.83], [9.014, 10.435, 22.771], [3.714, 1.679, 20.822], [0.779, 8.574, 17.689], [2.37, 8.61, 18.936], [3.999, 9.444, 14.662], [7.72, 1.681, 22.399], [10.38, 10.435, 21.296], [3.762, 3.427, 22.779], [4.787, 0.951, 15.462], [9.645, 1.869, 18.621], [6.242, 5.183, 21.009], [6.573, 3.435, 22.824], [1.321, 6.929, 22.824], [7.44, 9.934, 18.586], [9.013, 3.434, 22.764], [3.214, 6.709, 16.439], [3.714, 5.178, 20.822], [6.46, 3.104, 16.822], [0.996, 1.683, 21.014], [6.574, 6.934, 22.822], [7.935, 2.0, 17.726], [2.514, 8.773, 13.998], [5.536, 8.607, 15.077], [9.143, 10.05, 16.716], [6.878, 1.267, 15.564], [2.072, 7.355, 14.921], [9.485, 3.038, 12.141], [6.491, 9.192, 13.734], [7.577, 7.618, 17.601], [0.236, 5.76, 14.196], [5.949, 4.003, 12.612], [4.945, 10.045, 11.988], [2.99, 1.409, 16.429], [4.414, 5.765, 11.617], [7.498, 0.262, 16.904], [0.963, 10.485, 16.462], [1.212, 10.032, 14.012], [1.394, 1.766, 12.592], [5.214, 1.594, 17.381], [6.57, 3.135, 13.962], [8.203, 8.136, 12.673]]}, "structure_after_r2SCAN": {"cell_angstrom": [10.5, 10.5, 28.0], "elements": "O O Si O Si O Si O O O O Si O Si O O Si O O O O O O Si O O O O Si O O O Si Si Si O O Si O O Si O Si O O Si Si O O Si O Si Si O Si Si O O O O O O O O O O O Si O O Si Si O O Hf Hf O O O Hf Hf O O O O Hf Hf O Hf O Hf Hf O O O O O O O Hf Hf O O O O O O O O O Hf Hf O O O Hf Hf O O Hf O Hf O O O O Hf O Hf Hf O Hf Hf O O O O O Hf O Hf O O O Al Al O O O O O O La O La O O Al La O O O Al La", "tags": "00001100111011010101000000110000100001011011001110101111010001100100101011122122111212212221211121221111211112211212122221222111222112221212122111111111111111111111", "positions_angstrom": [[2.664, 7.051, 7.387], [5.564, 3.476, 7.858], [6.219, 0.589, 6.888], [2.446, 10.055, 8.798], [4.716, 4.116, 11.741], [9.906, 9.55, 9.582], [6.163, 3.412, 6.358], [1.375, 8.033, 5.354], [9.623, 0.403, 12.533], [6.516, 5.81, 9.992], [0.236, 7.723, 12.494], [8.824, 4.387, 7.176], [6.02, 7.915, 11.484], [2.751, 2.37, 13.25], [7.292, 1.156, 8.001], [9.019, 4.895, 10.43], [5.41, 6.345, 5.864], [4.204, 7.205, 9.657], [6.736, 7.254, 5.555], [1.229, 9.898, 11.302], [0.376, 8.959, 7.606], [8.032, 5.595, 7.856], [9.531, 3.603, 8.416], [0.558, 3.048, 8.438], [3.46, 4.846, 8.437], [6.916, 9.828, 6.154], [3.355, 3.551, 12.38], [5.657, 0.893, 10.292], [0.179, 8.973, 6.007], [4.008, 6.889, 5.17], [3.392, 2.081, 8.459], [5.607, 4.732, 5.541], [10.274, 4.069, 11.132], [7.649, 8.38, 6.346], [3.836, 6.4, 8.314], [9.908, 4.815, 6.035], [5.872, 1.86, 5.891], [0.756, 0.277, 12.582], [5.21, 6.528, 7.463], [1.392, 7.884, 9.921], [8.64, 1.679, 12.034], [7.77, 8.082, 7.956], [5.34, 6.691, 10.725], [8.637, 7.315, 10.094], [9.162, 8.438, 5.708], [3.307, 0.58, 7.836], [8.06, 5.841, 9.534], [2.806, 3.223, 18.462], [2.864, 8.246, 12.26], [0.934, 4.253, 5.93], [0.579, 5.0, 12.14], [4.21, 3.451, 8.722], [7.106, 0.802, 9.626], [2.051, 3.073, 14.523], [0.992, 9.234, 9.062], [8.53, 8.722, 9.266], [0.987, 2.714, 5.308], [4.716, 3.505, 10.245], [1.383, 4.032, 7.459], [1.86, 5.415, 5.297], [4.829, 0.07, 7.584], [0.776, 3.274, 10.04], [8.27, 1.562, 10.454], [2.594, 0.757, 6.381], [7.766, 3.491, 6.376], [7.372, 1.681, 12.983], [0.278, 0.039, 5.501], [2.464, 6.873, 5.767], [7.432, 9.699, 9.926], [0.528, 1.597, 7.69], [1.403, 8.244, 11.512], [1.073, 1.298, 6.16], [3.885, 4.708, 16.664], [7.491, 4.0, 15.22], [0.366, 5.332, 18.184], [2.555, 8.571, 22.347], [1.085, 8.574, 20.954], [2.476, 6.299, 18.369], [9.055, 8.582, 20.746], [2.557, 1.57, 22.347], [9.253, 8.664, 18.386], [10.236, -0.106, 19.108], [9.377, 5.472, 16.883], [1.409, 10.323, 22.768], [0.538, 2.066, 17.02], [2.556, 5.068, 22.345], [10.473, 3.321, 21.232], [2.384, -0.063, 18.632], [7.81, 5.073, 22.331], [3.854, 6.82, 22.717], [5.219, 6.822, 21.241], [3.816, 1.394, 18.657], [3.853, 10.321, 22.722], [3.865, 1.183, 13.501], [5.178, 6.812, 19.107], [8.491, 6.696, 14.423], [9.056, 1.572, 20.749], [5.225, 2.799, 15.075], [1.088, 5.07, 20.948], [5.217, 10.322, 21.244], [2.255, 3.21, 16.501], [6.369, 4.882, 17.493], [4.975, 10.167, 19.178], [5.335, 6.912, 15.649], [3.802, 8.576, 20.761], [10.394, 3.563, 19.098], [10.215, 6.908, 19.157], [5.24, 3.193, 19.157], [6.04, 9.552, 16.392], [6.331, 8.573, 20.948], [5.22, 3.321, 21.241], [7.575, 5.943, 16.208], [3.793, 8.325, 17.397], [6.333, 1.57, 20.955], [1.359, 5.074, 16.364], [10.474, 6.822, 21.23], [5.894, 8.595, 18.262], [9.106, 6.825, 22.699], [6.663, 10.32, 22.766], [7.808, 8.573, 22.333], [9.059, 5.074, 20.746], [4.417, 4.904, 18.64], [1.409, 3.322, 22.768], [9.104, 10.325, 22.71], [3.805, 1.569, 20.761], [0.869, 8.454, 17.641], [2.468, 8.485, 18.896], [4.031, 9.336, 14.628], [7.811, 1.571, 22.337], [10.471, 10.325, 21.234], [3.853, 3.317, 22.717], [4.866, 0.836, 15.416], [9.73, 1.764, 18.568], [6.333, 5.073, 20.947], [6.664, 3.325, 22.762], [1.412, 6.819, 22.762], [7.527, 9.83, 18.509], [9.104, 3.323, 22.702], [3.288, 6.599, 16.377], [3.805, 5.068, 20.761], [6.523, 2.989, 16.808], [1.087, 1.573, 20.952], [6.665, 6.824, 22.761], [8.033, 1.895, 17.668], [2.562, 8.671, 13.933], [5.578, 8.518, 15.02], [9.22, 9.922, 16.633], [6.967, 1.198, 15.511], [2.11, 7.285, 14.896], [9.534, 3.01, 12.136], [6.506, 9.182, 13.696], [7.647, 7.504, 17.567], [0.244, 5.699, 14.232], [6.031, 3.871, 12.59], [5.011, 10.014, 11.932], [3.094, 1.284, 16.409], [4.512, 5.727, 11.699], [7.588, 0.166, 16.834], [1.053, 10.362, 16.415], [1.291, 9.967, 13.925], [1.505, 1.677, 12.451], [5.317, 1.454, 17.342], [6.65, 3.002, 13.953], [8.246, 8.109, 12.68]]}, "run_times": ["melt and quench of 2 cells with the learned potential PET-MAD, 64 runs (164 atoms): 2,289 to 4,539 s each on 4 vCPUs (AMD EPYC, Intel Xeon).", "r²SCAN relaxation, 128 runs (164 atoms): 127 to 995 s each on 16 vCPUs (AMD EPYC, Intel Xeon).", "HSE06 single point, 4 runs (164 atoms): 463 to 758 s each on 16 vCPUs (AMD EPYC)."]}